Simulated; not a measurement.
{"formula": "Y2MgPd3Ge4", "space_group": "P-4m2", "property": "Bader charges", "method": {"name": "r²SCAN, with Bader's analysis of the density", "program": "our DFT code", "known_error": "In our tests on over 100 crystals, our DFT code's and VASP's mean charges of an element differed by 0.01 e in the median, and by about 0.3 e at most, in perchlorates, where our DFT code's match a calculation with all the electrons."}, "notes": ["Sites are numbered by element in the order of the structure's list, and are given only where an element's atoms differ by 0.05 e or more.", "A Bader charge is not an oxidation state: in a salt it's usually smaller, and in an alloy it also counts how the atoms share the space.", "Our own script averages the atoms' charges, and gives any maximum of the density on a bond between two like atoms of a non-metal or metalloid to those atoms.", "Electrons between the atoms, as in an electride, count as an atom's unless the density has a maximum there."], "values": {"mean_charges_e": {"Y": 1.76, "Mg": 1.58, "Pd": -1.0, "Ge": -0.53}, "charges_of_unlike_sites_e": {"Pd1": -1.04, "Pd2": -0.98, "Ge1": 0.07, "Ge2": 0.08, "Ge3": -1.13}, "mean_basin_volumes_Å3": {"Y": 16.2, "Mg": 5.7, "Pd": 22.0, "Ge": 20.7}}, "structure": {"cell": {"a": 4.073, "c": 11.27}, "sites": [["Y", "2g", 0, 0.5, 0.2483], ["Mg", "1a", 0, 0, 0], ["Pd", "1b", 0.5, 0.5, 0], ["Pd", "2g", 0, 0.5, 0.6349], ["Ge", "1c", 0.5, 0.5, 0.5], ["Ge", "1d", 0, 0, 0.5], ["Ge", "2g", 0, 0.5, 0.8516]], "relaxed_in": "r²SCAN", "starting_structure": "a calculated one from the Alexandria database"}, "ground_state": {"method": "r²SCAN", "program": "our DFT code", "energy_above_hull_meV_per_atom": 40, "magnetic_order": "none"}, "run_times": {"this_property": ["Our DFT code, r²SCAN single point with Bader charges (10 atoms, 432 k-points): 37 s on 4 vCPUs (AMD EPYC)."]}}